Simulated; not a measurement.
{"formula": "PaIrS4", "space_group": "Cccm", "property": "orbital make-up of the electronic states", "method": {"name": "r²SCAN, with Löwdin's projections of the states", "program": "our DFT code", "known_error": "In our tests on 61 crystals, our DFT code and VASP agreed within 0.05 eV on a centre and 1 point on a share nine times in ten, but another choice of orbitals often changes a share by 10 to 60% of itself, and typically moves a centre by 0.1 eV, or by 0.3 for an early metal's d and 0.7 for a metal's p."}, "notes": ["Our DFT code projects the states on free atoms' orbitals, made orthogonal by Löwdin's method, and our own script averages over energy, so counts and shares are approximate.", "A shell's centre is the mean energy of the middle 80% of its filled states, over all its element's atoms, and its marks are the means around their 10% and 90% points. Its count includes its share of the bonds, so a formally empty shell has one too.", "Energies are from the valence-band top, and states are counted down to −12 eV, or −17 for Pa 6d and S 3p. A shell may have gaps between its marks, so its centre is a mean and needn't be a level. Weight in a distant band can pull a mark far out, and the centre too.", "In reality the 5f states of Pa are much changed by spin–orbit coupling and by correlation, which are left out, so their figures are only a rough guide.", "The shares of the highest filled and the lowest empty state are means over any states that are degenerate with them. Those within 0.3 eV can differ, since a flatter band nearby can outweigh that state.", "The rest of the states lies in shells that aren't named, such as most elements' outer s, or in no orbital, as between the atoms. Most metals' empty p shells aren't projected on, so their neighbours' counts and shares take in part of that weight.", "The d shell of Pa is wide enough to take in part of the neighbours' states, so its weight in the filled states can be too high.", "These states are calculated without spin–orbit coupling, which would split Ir 5d.", "The remaining notes are on the crystal's structure and ground state.", "Few compounds of Pa have been made, so a missing competing phase is likelier than usual."], "structure": {"cell": {"a": 7.687, "b": 9.59, "c": 7.274}, "sites": [["Pa", "4e", 0.25, 0.25, 0], ["Ir", "4a", 0, 0, 0.25], ["S", "8h", 0, 0.2532, 0.25], ["S", "8l", 0.2047, 0.9797, 0]], "relaxed_in": "r²SCAN", "starting_structure": "a calculated one from the Alexandria database"}, "values": {"filled_shells": {"Pa 6d": {"electrons_per_atom": 2.7, "centre_eV": null, "lower_mark_eV": null, "upper_mark_eV": -1.5}, "Pa 5f": {"electrons_per_atom": 1.7, "centre_eV": -1.49, "lower_mark_eV": -3.8, "upper_mark_eV": -0.3}, "Ir 5d": {"electrons_per_atom": 7.5, "centre_eV": -2.93, "lower_mark_eV": -5.1, "upper_mark_eV": -0.6}, "S 3p": {"electrons_per_atom": 4.3, "centre_eV": -2.98, "lower_mark_eV": -5.2, "upper_mark_eV": -0.7}}, "shares_within_0.3_eV_of_the_valence_band_top_percent": {"S 3p": 50, "Ir 5d": 27, "Pa 5f": 19, "Pa 6d": 1, "the rest": 3}, "shares_within_0.3_eV_of_the_conduction_band_bottom_percent": {"Pa 5f": 59, "Ir 5d": 21, "S 3p": 14, "Pa 6d": 2, "the rest": 4}, "shares_of_the_highest_filled_state_percent": {"S 3p": 81, "Ir 5d": 17, "Pa 6d": 1, "the rest": 1}, "shares_of_the_lowest_empty_state_percent": {"Pa 5f": 57, "Ir 5d": 26, "S 3p": 14, "the rest": 3}}, "ground_state": {"method": "r²SCAN", "program": "our DFT code", "energy_above_hull_meV_per_atom": 33, "magnetic_order": "none"}, "notes_on_the_results": {"notes": ["Part of Pa 6d lies far down, among the s bands, which pull its lower mark down to −13.0 eV, and can pull its centre too, which comes out at −5.17 eV, so neither is given as a value.", "The remaining notes are on the crystal's structure and ground state.", "At its size, the gap in r²SCAN is typically 20 to 40% too narrow, by our tests, and can be under half the real one."]}, "run_times": {"this_property": ["Our DFT code, r²SCAN single point with density of states (12 atoms, 100 k-points, 800-point k-mesh for the density of states): 34 s on 16 vCPUs (Intel Xeon)."]}}